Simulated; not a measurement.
{"formula": "Ba2LaReO6", "space_group": "Fm-3m", "property": "plasma frequency and Fermi velocity", "method": {"name": "r²SCAN", "program": "The DFT code and BoltzTraP2 26.3.1", "known_error": "In our tests on 28 metals, its plasma frequencies missed the measured ones by 13% in the median and were mostly too high, most of all in the magnets Fe and FeSn, at 1.7 and 2.6 times the measured."}, "notes": ["BoltzTraP2 interpolated the bands from 120 irreducible k-points. The sums over the Fermi surface are at 300 K, without spin–orbit coupling. The plasma frequency is Drude's, unscreened. All electrons are taken to have one mean free path λ, which isn't calculated. Correlations that make electrons heavier are left out.", "These are the figures of the magnetic order that is given, and can change much with that order.", "The remaining notes are on the crystal's structure and ground state.", "A real form can lie above another if it is made at high pressure or temperature. DFT can also misrank two forms, as r²SCAN puts rutile above anatase, and hcp Co above bcc.", "Without a U, r²SCAN can turn an insulating oxide or halide with moments into a metal.", "The magnetic orders were compared without spin–orbit coupling, which is strong on Re, and can change which is lowest.", "r²SCAN can give a metal moments that are too large, or that the real one lacks, and can choose the wrong order."], "caution": "The crystal's structure or ground state is in some doubt; see the notes after the results.", "values": {"plasma_frequency_eV": 1.84, "rms_fermi_velocity_1e5_m_per_s": 2.24, "resistivity_times_mean_free_path_1e-16_ohm_m2": 34.3, "spin_polarisation_of_current_percent": 100}, "structure": {"cell": {"a": 8.617}, "sites": [["Ba", "8c", 0.25, 0.25, 0.25], ["La", "4a", 0, 0, 0], ["Re", "4b", 0.5, 0.5, 0.5], ["O", "24e", 0.2727, 0, 0]], "relaxed_in": "r²SCAN", "starting_structure": "a calculated one from the Materials Project"}, "ground_state": {"method": "r²SCAN", "program": "dft", "energy_above_hull_meV_per_atom": 41, "magnetic_order": "ferromagnetic", "kind_of_order_is_decided_in_this_method": false}, "notes_on_the_results": {"notes": ["The mean plasma frequency is 1.84 eV for the majority spin and 0.00 eV for the minority spin, which add in squares. In these sums the two spins have 0.41 and 0.00 states per eV and atom. With one relaxation time, the current's spin polarisation is 100%, in favour of the majority spin.", "The remaining notes are on the crystal's structure and ground state.", "Another structure of this formula, one built by analogy with a form of Ba₂ErReO₆, in space group C2/m, lies 11 meV per atom below the crystal.", "The magnetic order is undecided, since the lowest states are too close to rank with confidence.", "The Re ions lie on a symmetry axis and, by a rough count from the net moment, may have their d level partly filled. Uniform strains that split it led to no clearly lower state, but no run started from a Jahn–Teller distortion that alternates from ion to ion. So r²SCAN could have missed a gap that needs such a distortion, or an order of the orbitals or charges."]}, "run_times": {"this_property": ["r²SCAN single point with band energies (10 atoms, 8×8×8 k-mesh, bands at 29 k-points, spin-polarised): 26 s on 4 vCPUs (AMD EPYC).", "r²SCAN single point with band energies, 4 runs (10 atoms, 8×8×8 k-mesh, spin-polarised): from 10 s (bands at 56 k-points) to 20 s (bands at 320 k-points) on 16 vCPUs (AMD EPYC), summing to 61 s.", "BoltzTraP2, band interpolation and Boltzmann transport, 3 runs (10 atoms, 4 bands): from 3 s (29 irreducible k-points) to 4 s (120 irreducible k-points) on 4 vCPUs (AMD EPYC), summing to 11 s.", "Together these used 19 vCPU-minutes."]}}